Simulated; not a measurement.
{"film": "amorphous Ga–Zn oxide (Ga:Zn = 5:1)", "defect": "an oxygen vacancy", "method": "Plane-wave PAW DFT in VASP 6.6.1, with the potentials In_d, Ga_d_GW, Zn, O and H, at 450 eV, in a periodic amorphous cell of about 72 metal atoms, made self-consistent at the one k-point (¼, ¼, ¼). Each run begins with a rough one in PBEsol, which in a charged cell gives a BRMIX warning, as it starts from neutral atoms. Every run is a single point at a structure that r²SCAN relaxed in our DFT code, in a cell that a learned potential had quenched. A defect's structure is a minimum from a search about one site. It needn't be the lowest there, nor its charge the stable one. The cell has one defect for about 100 O, and a uniform background cancels any charge. Its O are matched to the perfect film's by the least movement, which also names any vacant site, and a distance from the defect is from the nearest of that site and its H. The O K edge is the absorption of X-rays by one O's 1s electron, in the dipole approximation, as the mean of three polarisations. The cell is made self-consistent, without spin, with a whole 1s electron or half of one taken from that O and from the cell, in the meta-GGA r²SCAN or LAK. With that density held, the empty levels are found at four special k-points. A line's energy is its level, plus the cost in total energy of the whole hole in the same functional, plus one constant for each method, which puts crystalline ZnO's highest peak at 537.6 eV, the median of seven published spectra, which span 1.1 eV. Lines are Gaussians, 1 eV wide at half height, and there are no vibrations or excitations of a second electron. Everything is for 528 to 548 eV. The edge is where the cross-section first reaches 0.25 Mb, the mean energy is weighted by it, and a peak is a maximum that stands out by 3% of the highest. An initial-state shift is the depth of r²SCAN's 1s level with no hole, less the mean in the perfect cell. For that, the levels of the half of the atoms that lie furthest from the defect are aligned with the perfect cell's. The O is the hydroxyl's, or at a vacancy the one within 4 Å whose level the vacancy changes most, up or down. It's compared with the O at the same site of the perfect film. A film's spectrum would be the mean over all its O. The initial-state shifts aren't corrected for the charged defect's periodic images or background. In, Ga and Zn count as bonded to O within 2.65, 2.35 and 2.5 Å, and to H within 2.45, 2.2 and 2.25, and H to O within 1.3.", "film's_making": "The film is modelled by 8 cubic, periodic and stoichiometric cells of 174 atoms, with no surface and no hydrogen of their own. A learned potential cooled each from a melt, at 10 K/ps from 1,900 to 700 K, at no pressure. r²SCAN relaxed the cells to zero pressure, though a cube keeps a shear stress of about 1 GPa, and aged them: it put a vacancy (neutral, and +2) or a proton at each O, or a hydride beside each metal atom, relaxed, undid that and relaxed again, and kept any form that was over 0.04 eV lower with no O–O or metal–metal bond. A wider search can still find lower ones. A sputtered or ALD film isn't made so, and its structure may differ.", "known_errors": "At three sites in r²SCAN with a whole hole, a 3×3×3 mesh in place of the four k-points changed the cross-section by 1% on average, and moved the edge and peaks by at most 0.1 eV, though a faint peak can come or go. No larger cell was tried, and no second code has repeated a spectrum.", "lab_check": "Six measured peaks of crystalline β-Ga₂O₃, In₂O₃ and Mg(OH)₂ were compared with our nearest ones. On the scale that we had fixed beforehand, from the highest peaks of ZnO and MgO, r²SCAN's with a whole hole were 1.0 eV off on average, or 30% of the peaks' spacing, which misses our bar of 15%. That matched different peaks of MgO, so after seeing the spectra we set the scale here on ZnO alone. On it the miss is 0.5 eV (15%) with a whole hole in either functional, which is no fresh test. Half a hole does as well on the oxides, but gives no separate first peak in the hydroxide. The heights weren't checked, and we found no measured spectrum of a film like these or of a defect.", "series": "O K edges: oxygen vacancies in amorphous Ga–Zn oxide (Ga:Zn = 5:1)", "cell": {"name": "cell 2, site 161", "atoms_with_no_defect": "Ga60 Zn12 O102", "side_Å": 12.89, "film's_density_g/cm³": 5.2}, "charge": "+2", "metals_about_the_vacant_site_in_the_perfect_film": "Ga3Zn", "atoms_within_4_Å_of_the_defect_or_described_below,_by_their_numbers_in_this_cell,_xyz_in_Å": "the vacant site: 0.00 0.00 0.00; Ga 1: 0.74 -0.92 -1.76; O 146: 1.17 -1.82 -0.14; O 141: -1.63 1.27 -0.69; Ga 13: -0.55 2.15 0.48; O 127: -0.36 1.12 2.02; O 167: -1.01 -1.50 -1.99; O 164: 2.44 -0.01 -1.23; Ga 45: 0.62 -0.34 2.68; O 152: 0.97 2.56 -0.56; Zn 65: -2.51 -0.39 -1.30; O 129: 0.18 0.70 -3.00; O 143: -0.13 -2.00 2.38; Ga 36: 2.91 -1.10 0.29; O 86: 2.32 -0.60 2.06; Ga 57: 0.27 -3.08 0.84; Ga 49: -1.20 1.85 -2.39; Ga 55: 2.45 1.83 -1.32; O 153: -3.70 -1.22 -0.11; O 156: -1.15 -3.76 -0.10; O 148: 1.64 -1.76 -3.19", "about_this_form": ["The perfect film here is a lower form of the cell, to which the search for this defect led.", "The film doesn't go back once this defect is undone, so its changes include a lasting rearrangement."], "O": "atom 129", "is": "the most changed O within 4 Å", "neighbours_(and_how_many_O_each_metal_has)": "Ga at 1.90 Å (4 O), Ga at 1.90 Å (5 O), Ga at 2.12 Å (5 O), Zn at 2.14 Å (4 O)", "from_the_defect_Å": 3.09, "in_the_perfect_film": "Ga at 1.88 Å (4 O), Ga at 1.88 Å (5 O), Ga at 2.05 Å (6 O)", "moved_from_there_Å": 0.23, "initial-state_shift_in_r²SCAN_eV": 0.5, "of_which_the_change_from_the_perfect_film_eV": 0.82, "absorption_in_the_perfect_film": {"cross-section_in_Mb_at_every_0.5_eV_from_528_eV": {"r²SCAN, whole hole": "0.00 0.00 0.00 0.00 0.00 0.00 0.01 0.03 0.11 0.24 0.38 0.57 0.80 0.94 1.03 1.10 1.08 1.10 0.98 0.88 0.92 0.88 0.73 0.63 0.64 0.60 0.56 0.49 0.40 0.33 0.28 0.28 0.32 0.34 0.34 0.34 0.32 0.31 0.32 0.33 0.33", "r²SCAN, half a hole": "0.00 0.00 0.00 0.00 0.00 0.00 0.02 0.05 0.11 0.19 0.30 0.46 0.63 0.71 0.84 1.01 1.13 1.20 1.20 1.16 1.16 1.12 0.98 0.92 0.87 0.83 0.80 0.69 0.55 0.43 0.37 0.38 0.40 0.41 0.41 0.39 0.38 0.37 0.38 0.37 0.35", "LAK, whole hole": "0.00 0.00 0.00 0.00 0.00 0.00 0.01 0.04 0.12 0.24 0.37 0.54 0.74 0.88 1.00 1.09 1.11 1.14 0.96 0.83 0.87 0.84 0.68 0.60 0.60 0.57 0.53 0.49 0.40 0.34 0.29 0.28 0.31 0.33 0.34 0.33 0.31 0.30 0.31 0.32 0.32"}, "peaks_in_eV_(and_Mb)": {"r²SCAN, whole hole": "535.5 (1.10), 538.1 (0.92)", "r²SCAN, half a hole": "536.8 (1.21), 544.8 (0.41)", "LAK, whole hole": "536.3 (1.15), 538.1 (0.88), 545.1 (0.34)"}, "edge_eV": {"r²SCAN, whole hole": 532.55, "r²SCAN, half a hole": 532.79, "LAK, whole hole": 532.55}, "mean_energy_eV": {"r²SCAN, whole hole": 538.65, "r²SCAN, half a hole": 539.11, "LAK, whole hole": 538.65}}, "absorption_with_the_defect": {"cross-section_in_Mb_at_every_0.5_eV_from_528_eV": {"r²SCAN, whole hole": "0.00 0.00 0.00 0.00 0.00 0.00 0.00 0.00 0.02 0.11 0.32 0.68 1.05 1.12 0.91 0.77 0.79 0.93 1.15 1.25 1.14 0.94 0.84 0.80 0.71 0.66 0.56 0.43 0.36 0.30 0.26 0.24 0.26 0.29 0.32 0.32 0.31 0.31 0.33 0.34 0.37", "r²SCAN, half a hole": "0.00 0.00 0.00 0.00 0.00 0.00 0.00 0.01 0.05 0.13 0.26 0.51 0.81 0.96 0.92 0.82 0.77 0.88 1.13 1.40 1.40 1.22 1.17 1.12 1.05 0.95 0.79 0.66 0.53 0.40 0.33 0.33 0.35 0.38 0.40 0.38 0.36 0.37 0.38 0.40 0.42", "LAK, whole hole": "0.00 0.00 0.00 0.00 0.00 0.00 0.00 0.01 0.03 0.13 0.35 0.70 1.00 0.99 0.81 0.74 0.83 1.03 1.18 1.15 1.02 0.87 0.80 0.76 0.67 0.63 0.55 0.44 0.36 0.30 0.26 0.24 0.26 0.29 0.31 0.32 0.31 0.31 0.32 0.33 0.36"}, "peaks_in_eV_(and_Mb)": {"r²SCAN, whole hole": "534.3 (1.14), 537.4 (1.25)", "r²SCAN, half a hole": "534.5 (0.96), 537.7 (1.45)", "LAK, whole hole": "534.2 (1.04), 537.1 (1.19)"}, "edge_eV": {"r²SCAN, whole hole": 532.88, "r²SCAN, half a hole": 532.97, "LAK, whole hole": 532.81}, "mean_energy_eV": {"r²SCAN, whole hole": 538.67, "r²SCAN, half a hole": 539.14, "LAK, whole hole": 538.67}}, "change_from_the_perfect_film_eV": {"edge": {"r²SCAN, whole hole": 0.33, "r²SCAN, half a hole": 0.19, "LAK, whole hole": 0.26}, "mean energy": {"r²SCAN, whole hole": 0.02, "r²SCAN, half a hole": 0.03, "LAK, whole hole": 0.02}}, "run_times": ["r²SCAN ground state, with core levels and field gradients, in VASP, 2 runs (173 to 174 atoms): 389 to 628 s each on 16 vCPUs (AMD EPYC).", "r²SCAN single point with a core hole, and its absorption at that density, in VASP, 2 runs (173 to 174 atoms): 2,402 to 2,882 s each on 16 vCPUs (AMD EPYC).", "r²SCAN single point with half a core hole, and its absorption at that density, in VASP, 2 runs (173 to 174 atoms): 1,447 to 1,721 s each on 16 vCPUs (AMD EPYC, Intel Xeon).", "LAK single point with a core hole, and its absorption at that density, in VASP, 2 runs (173 to 174 atoms): 1,247 to 2,667 s each on 16 vCPUs (AMD EPYC).", "LAK ground state, with core levels and field gradients, in VASP, 2 runs (173 to 174 atoms): 480 to 782 s each on 16 vCPUs (AMD EPYC)."]}